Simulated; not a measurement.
{"formula": "CaLaCuSe2S", "space_group": "Cmcm", "property": "effective masses", "method": {"name": "r²SCAN without spin–orbit coupling or phonons, as the bare bands' conductivity masses, averaged over each edge's carriers at 300 K", "program": "The DFT code and BoltzTraP2 26.3.1", "known_error": "In our tests against HSE06 with spin–orbit coupling, r²SCAN's mean masses were 8% off for the electrons of 12 semiconductors and 13% off for the holes of nine, which were mostly too light."}, "notes": ["A carrier's mass is the harmonic mean over directions.", "The distance to the next band is the least at one k-point, among the states within 0.1 eV of the edge.", "Coordinates of k are in the reciprocal axes of the conventional cell.", "The remaining notes are on the crystal's structure and ground state.", "r²SCAN puts Cu's and Ag's filled d levels too high, so such a compound's gap is typically 0.6 to 1.1 eV too narrow, and can close."], "structure": {"cell": {"a": 4.055, "b": 12.943, "c": 10.976}, "sites": [["Ca", "4c", 0, 0.2576, 0.25], ["La", "4a", 0, 0, 0], ["Cu", "4c", 0, 0.5228, 0.25], ["Se", "8f", 0, 0.3496, 0.5848], ["S", "4c", 0, 0.9208, 0.25]], "relaxed_in": "r²SCAN", "starting_structure": "a calculated one from the Open Quantum Materials Database"}, "values": {"electron_mass_mₑ": 0.78, "electron_masses_by_direction_mₑ": {"along a": 0.45, "along c": 1.2, "along b": 1.3}, "electron_density_of_states_mass_mₑ": 0.93, "effective_density_of_conduction_states_at_300_K_per_cm3": 2.3e+19, "conduction_bottom_at": "zone-boundary point k = (0, 1, 0)", "distance_to_the_next_conduction_band_eV": 0.25, "hole_mass_mₑ": 1.8, "hole_masses_by_direction_mₑ": {"along a": 1.4, "along b": 1.8, "along c": 2.4}, "hole_density_of_states_mass_mₑ": 2.1, "effective_density_of_valence_states_at_300_K_per_cm3": 7.4e+19, "valence_top_at": "Γ", "distance_to_the_next_valence_band_eV": 0.0}, "ground_state": {"method": "r²SCAN", "program": "dft", "energy_above_hull_meV_per_atom": 74, "magnetic_order": "none"}, "run_times": {"this_property": ["r²SCAN single point with band energies, 2 runs (12 atoms, 48 k-points): 23 s (bands at 55 k-points) and 24 s (bands at 50 k-points) on 4 vCPUs (AMD EPYC).", "r²SCAN single point with band energies, 4 runs (12 atoms, 48 k-points): from 15 s (bands at 320 k-points) to 23 s (bands at 261 k-points) on 16 vCPUs (AMD EPYC), summing to 71 s.", "BoltzTraP2, band interpolation and Boltzmann transport (12 atoms, 6 bands, 579 irreducible k-points): 19 s on 4 vCPUs (AMD EPYC).", "Together these used 23 vCPU-minutes."]}}